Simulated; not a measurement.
{"material": "amorphous Si₀.₈Al₀.₂O₁.₉ on InGaAs₂", "family": "amorphous insulators on silicon, germanium and other cubic channels", "design": {"channel": "InGaAs2", "host": "Si", "guest": "Al", "share": 0.2, "nitrogen": 0}, "what": "one cell of amorphous Si₀.₈Al₀.₂O₁.₉", "formula": "Al8O76Si32", "method": "Quenched from the melt with the learned potential PET-MAD, which also gave the vibrations, and relaxed with its cell in r²SCAN (our DFT code). The gap with vibrations is from one snapshot, so its difference from the gap at rest is noisy. A gap is at Γ. It passes over one filled level for every 20 anions, and up to as many empty ones that are spread over fewer than ten atoms. The optical permittivity is from r²SCAN in VASP.", "check_against_measurements": {"summary": "This method failed its check, against internal photoemission from one group on 12 channels and photoemission from seven groups on silicon. Between channels, a change in the insulator's conduction edge over the channel's valence edge was 0.68 eV off (root mean square), where 0.5 was allowed and predicting no change gives 0.70. A change of insulator was 0.69 eV off for electrons, against 0.64, and 0.87 for holes, against 0.92. Without silica, both were about twice as far off as predicting no change. Against internal photoemission, the conduction edges of insulators other than silica lay 0.5 eV too low on silicon, on average, and 0.5 eV too high on germanium. Barriers for holes were 0.7 eV too high on average, and Al₂O₃'s and HfO₂'s on silicon 0.9 to 2.3 eV too high. Nine of the alloy channels weren't compared, SiGe among them. The channel's gap, which the barrier for electrons subtracts, is unchecked, as are the density, the permittivity and the bonds.", "properties": {}}, "caveats": ["By our own rule, a cell is partly crystallised if its cations' strongest Bragg peak is over half a perfect crystal's. Glassy ones have 0.15 to 0.4 of it, and some lie between.", "The hybrid's gaps of these glasses can miss those of real films by about 2 eV either way. Silica's is 9.9 eV against a measured 8.9 (Afanas'ev and Stesmans, 2000)."], "quench_ps": 13.8, "partly_crystallised": false, "density_g_cm3": 2.165, "optical_permittivity_zz": 2.111, "gap_ev": {"r2scan": 5.516, "hse06": 6.62, "dielectric_dependent_pbe0": 9.702, "dielectric_dependent_pbe0_with_vibrations": 9.284}, "cations": {"Al": {"anions_around": 3.875, "median_bond_angstrom": 1.728}, "Si": {"anions_around": 4.0, "median_bond_angstrom": 1.617}}, "largest_force_left_ev_angstrom": 0.042, "structure_from_learned_potential": {"lattice_angstrom": [[12.109, 0.0, 0.0], [0.0, 12.109, 0.0], [0.0, 0.0, 12.109]], "sites_fractional": [["O", 0.7412, 0.9471, 0.011], ["O", 0.3558, 0.1356, 0.7414], ["O", 0.4988, 0.0636, 0.31], ["O", 0.0194, 0.7446, 0.4572], ["O", 0.6359, 0.6616, 0.2543], ["O", 0.6447, 0.3646, 0.5514], ["O", 0.9564, 0.621, 0.7896], ["Si", 0.0342, 0.526, 0.741], ["O", 0.4619, 0.3647, 0.3059], ["O", 0.6036, 0.8661, 0.537], ["O", 0.5416, 0.4822, 0.7006], ["O", 0.4513, 0.124, 0.5356], ["O", 0.3601, 0.5941, 0.6604], ["O", 0.5549, 0.8866, 0.1996], ["Si", 0.4616, 0.7146, 0.9452], ["O", 0.356, 0.6623, 0.0106], ["Si", 0.1391, 0.6902, 0.4656], ["Si", 0.8578, 0.6539, 0.8766], ["O", 0.0273, 0.1592, 0.1025], ["O", 0.8572, 0.787, 0.9019], ["O", 0.2263, 0.9272, 0.0271], ["Si", 0.3823, 0.4146, 0.402], ["Si", 0.5143, 0.1778, 0.0313], ["Si", 0.8777, 0.6414, 0.1199], ["Si", 0.7347, 0.8728, 0.5792], ["O", 0.1271, 0.557, 0.4694], ["Si", 0.4714, 0.9878, 0.2037], ["O", 0.1465, 0.1514, 0.4559], ["O", 0.7489, 0.9991, 0.6167], ["Al", 0.9875, 0.8416, 0.18], ["Si", 0.0987, 0.3035, 0.8115], ["Si", 0.3435, 0.8514, 0.7838], ["O", 0.8262, 0.8525, 0.4842], ["O", 0.0542, 0.2628, 0.6935], ["O", 0.8128, 0.7604, 0.1126], ["O", 0.1776, 0.0541, 0.2066], ["Al", 0.544, 0.117, 0.4293], ["O", 0.1512, 0.5763, 0.7065], ["O", 0.8923, 0.5963, 0.9953], ["O", 0.4395, 0.2184, 0.9252], ["Si", 0.7251, 0.257, 0.5458], ["O", 0.9429, 0.1459, 0.5254], ["Al", 0.5558, 0.7469, 0.1749], ["O", 0.0598, 0.4309, 0.8286], ["O", 0.9179, 0.5087, 0.4226], ["Al", 0.3672, 0.6794, 0.3631], ["O", 0.0342, 0.2405, 0.9084], ["O", 0.9945, 0.0983, 0.3139], ["O", 0.7569, 0.5638, 0.5876], ["Si", 0.3244, 0.1975, 0.8572], ["Si", 0.9965, 0.1333, 0.9752], ["Si", 0.0796, 0.144, 0.221], ["Al", 0.9705, 0.2746, 0.5793], ["O", 0.9301, 0.8698, 0.3024], ["O", 0.3476, 0.9287, 0.212], ["O", 0.8383, 0.3305, 0.5275], ["O", 0.5003, 0.2759, 0.6853], ["Si", 0.4794, 0.5964, 0.7184], ["O", 0.1396, 0.8398, 0.1941], ["O", 0.2347, 0.2944, 0.827], ["Si", 0.0261, 0.0846, 0.4453], ["Si", 0.529, 0.3827, 0.6138], ["O", 0.2537, 0.947, 0.8122], ["O", 0.513, 0.2824, 0.1138], ["O", 0.0005, 0.6865, 0.1748], ["O", 0.4141, 0.8559, 0.6665], ["Si", 0.4967, 0.795, 0.5751], ["Al", 0.717, 0.6517, 0.6857], ["O", 0.2575, 0.1183, 0.9403], ["O", 0.2128, 0.7122, 0.3527], ["O", 0.8163, 0.555, 0.1964], ["O", 0.5541, 0.6882, 0.6484], ["O", 0.753, 0.7884, 0.6765], ["Si", 0.4645, 0.1485, 0.6656], ["O", 0.2732, 0.3362, 0.4121], ["Al", 0.1444, 0.6928, 0.218], ["O", 0.9903, 0.4704, 0.6242], ["Si", 0.2458, 0.6606, 0.6787], ["O", 0.619, 0.4587, 0.174], ["O", 0.3544, 0.5402, 0.3799], ["Si", 0.697, 0.0802, 0.7068], ["O", 0.9504, 0.9085, 0.0622], ["O", 0.7438, 0.6156, 0.8225], ["O", 0.6717, 0.1735, 0.4566], ["O", 0.8639, 0.1242, 0.9787], ["O", 0.4091, 0.4805, 0.1284], ["Si", 0.9475, 0.8567, 0.4311], ["O", 0.5584, 0.725, 0.0325], ["O", 0.6409, 0.1465, 0.9944], ["Si", 0.1966, 0.0023, 0.9207], ["O", 0.2639, 0.744, 0.7786], ["Si", 0.2271, 0.941, 0.1592], ["O", 0.4134, 0.6877, 0.22], ["O", 0.7365, 0.2024, 0.6673], ["O", 0.743, 0.0515, 0.8254], ["O", 0.2233, 0.594, 0.1602], ["O", 0.0654, 0.0304, 0.918], ["Si", 0.8372, 0.8544, 0.0154], ["Si", 0.6922, 0.5416, 0.2522], ["Si", 0.0221, 0.48, 0.4924], ["Si", 0.1593, 0.2733, 0.4007], ["O", 0.4315, 0.7533, 0.4675], ["Al", 0.7867, 0.4786, 0.4814], ["O", 0.0289, 0.9549, 0.4754], ["O", 0.4378, 0.405, 0.5221], ["O", 0.7008, 0.4829, 0.3688], ["O", 0.4284, 0.8318, 0.8857], ["O", 0.063, 0.3473, 0.4718], ["O", 0.5636, 0.0714, 0.7122], ["Si", 0.3515, 0.6006, 0.1285], ["Si", 0.502, 0.3968, 0.1804], ["O", 0.4668, 0.0691, 0.095], ["O", 0.128, 0.2602, 0.2709], ["Si", 0.7443, 0.0701, 0.9564], ["O", 0.2129, 0.7293, 0.5681], ["O", 0.4849, 0.6279, 0.8454]]}, "structure_after_r2scan": {"lattice_angstrom": [[11.885, 0.163, -0.037], [0.163, 12.427, -0.101], [-0.037, -0.101, 12.106]], "sites_fractional": [["O", 0.74, 0.9479, 0.0043], ["O", 0.3517, 0.1414, 0.7411], ["O", 0.4996, 0.0607, 0.3131], ["O", 0.0175, 0.7504, 0.4506], ["O", 0.6331, 0.6616, 0.2585], ["O", 0.6415, 0.3607, 0.5528], ["O", 0.9595, 0.621, 0.7911], ["Si", 0.0381, 0.5243, 0.7446], ["O", 0.4698, 0.3659, 0.3071], ["O", 0.6013, 0.8576, 0.5389], ["O", 0.5413, 0.4807, 0.7021], ["O", 0.4485, 0.1379, 0.5331], ["O", 0.364, 0.6017, 0.6604], ["O", 0.5579, 0.8863, 0.1985], ["Si", 0.4625, 0.7117, 0.9481], ["O", 0.3574, 0.6584, 0.0115], ["Si", 0.1354, 0.688, 0.4655], ["Si", 0.8582, 0.6559, 0.8766], ["O", 0.0258, 0.1607, 0.1007], ["O", 0.8572, 0.7859, 0.8999], ["O", 0.2239, 0.9297, 0.0249], ["Si", 0.3832, 0.4133, 0.4008], ["Si", 0.5137, 0.1782, 0.0359], ["Si", 0.8761, 0.6479, 0.1208], ["Si", 0.7353, 0.8705, 0.5751], ["O", 0.1248, 0.5582, 0.468], ["Si", 0.4742, 0.9887, 0.204], ["O", 0.1494, 0.1519, 0.4524], ["O", 0.744, 0.9944, 0.6134], ["Al", 0.9905, 0.8425, 0.1762], ["Si", 0.0936, 0.3048, 0.8157], ["Si", 0.341, 0.8464, 0.7865], ["O", 0.824, 0.8588, 0.475], ["O", 0.0551, 0.2661, 0.6947], ["O", 0.8096, 0.7654, 0.1103], ["O", 0.168, 0.0457, 0.2089], ["Al", 0.5432, 0.1235, 0.4278], ["O", 0.1598, 0.5691, 0.7171], ["O", 0.891, 0.6014, 0.9961], ["O", 0.4354, 0.2174, 0.9314], ["Si", 0.7262, 0.2561, 0.5444], ["O", 0.9457, 0.1485, 0.5282], ["Al", 0.5551, 0.7486, 0.1784], ["O", 0.0544, 0.4304, 0.8323], ["O", 0.9178, 0.5016, 0.4237], ["Al", 0.3689, 0.6715, 0.3645], ["O", 0.0255, 0.2419, 0.9075], ["O", 0.9877, 0.1051, 0.3147], ["O", 0.7585, 0.5579, 0.5912], ["Si", 0.3209, 0.1966, 0.8609], ["Si", 0.9937, 0.1364, 0.9732], ["Si", 0.0746, 0.1423, 0.2208], ["Al", 0.974, 0.2752, 0.578], ["O", 0.933, 0.8789, 0.2967], ["O", 0.3498, 0.9318, 0.2087], ["O", 0.8387, 0.3299, 0.5284], ["O", 0.495, 0.281, 0.6898], ["Si", 0.4848, 0.5965, 0.7202], ["O", 0.1456, 0.8355, 0.1905], ["O", 0.2304, 0.2944, 0.8371], ["Si", 0.0269, 0.0871, 0.4436], ["Si", 0.525, 0.3822, 0.6168], ["O", 0.2545, 0.9467, 0.8108], ["O", 0.5188, 0.2837, 0.1156], ["O", 0.0004, 0.6917, 0.1755], ["O", 0.413, 0.8466, 0.67], ["Si", 0.4971, 0.7868, 0.5779], ["Al", 0.7222, 0.6548, 0.6816], ["O", 0.2565, 0.1154, 0.9392], ["O", 0.2132, 0.7081, 0.3553], ["O", 0.8181, 0.5638, 0.1979], ["O", 0.5608, 0.6845, 0.6514], ["O", 0.7648, 0.7847, 0.6663], ["Si", 0.4605, 0.1575, 0.6647], ["O", 0.2755, 0.3342, 0.4032], ["Al", 0.1468, 0.6935, 0.2184], ["O", 0.9969, 0.4723, 0.6254], ["Si", 0.2433, 0.6596, 0.684], ["O", 0.6251, 0.4594, 0.1751], ["O", 0.3548, 0.5362, 0.3779], ["Si", 0.697, 0.0804, 0.7019], ["O", 0.9524, 0.9043, 0.0574], ["O", 0.7427, 0.6226, 0.82], ["O", 0.6733, 0.1767, 0.452], ["O", 0.8603, 0.123, 0.9784], ["O", 0.4131, 0.4804, 0.13], ["Si", 0.9483, 0.864, 0.4252], ["O", 0.5603, 0.723, 0.0367], ["O", 0.6387, 0.1437, 0.9921], ["Si", 0.1959, 0.0032, 0.9189], ["O", 0.2577, 0.7452, 0.7823], ["Si", 0.226, 0.9388, 0.1575], ["O", 0.4123, 0.686, 0.2214], ["O", 0.7386, 0.1974, 0.6624], ["O", 0.744, 0.0508, 0.8204], ["O", 0.2233, 0.5926, 0.1598], ["O", 0.0624, 0.0343, 0.9142], ["Si", 0.8363, 0.8544, 0.0126], ["Si", 0.6936, 0.5445, 0.2544], ["Si", 0.0256, 0.4777, 0.4936], ["Si", 0.1618, 0.2702, 0.3976], ["O", 0.4312, 0.7427, 0.4712], ["Al", 0.7863, 0.4748, 0.4835], ["O", 0.0295, 0.9598, 0.4709], ["O", 0.4313, 0.4047, 0.5249], ["O", 0.7002, 0.4871, 0.3703], ["O", 0.426, 0.8259, 0.89], ["O", 0.0676, 0.3462, 0.4733], ["O", 0.5612, 0.0786, 0.7082], ["Si", 0.3535, 0.5986, 0.1288], ["Si", 0.5083, 0.3973, 0.1816], ["O", 0.4689, 0.0735, 0.1006], ["O", 0.1273, 0.2543, 0.2688], ["Si", 0.7428, 0.0676, 0.9518], ["O", 0.2019, 0.7237, 0.5747], ["O", 0.4895, 0.6278, 0.8472]]}, "run_times": ["r²SCAN and HSE06 on the channel's crystal in our DFT code (8 atoms): 279 s on 16 vCPUs (AMD EPYC).", "melt, quench and vibrations of the glass with PET-MAD, 6 runs (116 atoms): 2,184 to 2,346 s each on 4 vCPUs (AMD EPYC).", "r²SCAN relaxation of the glass in our DFT code, 6 runs (116 atoms): 107 to 225 s each on 16 vCPUs (AMD EPYC, Intel Xeon).", "levels of the glass in our DFT code, once with HSE06 and twice with dielectric-dependent PBE0, 6 runs (116 atoms): 189 to 423 s each on 16 vCPUs (AMD EPYC).", "melt and quench of the insulator on the channel with PET-MAD, 10 runs (274 atoms): 495 to 1,045 s each on 16 vCPUs (AMD EPYC, Intel Xeon).", "r²SCAN relaxation of the stack in our DFT code, 10 runs (274 atoms): 295 to 503 s each on 16 vCPUs (AMD EPYC, Intel Xeon)."]}